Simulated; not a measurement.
{"formula": "La3Cu2Sn2", "space_group": "Immm", "property": "Bader charges", "method": {"name": "r²SCAN, with Bader's analysis of the density", "program": "our DFT code", "known_error": "In our tests on over 100 crystals, our DFT code's and VASP's mean charges of an element differed by 0.01 e in the median, and by about 0.3 e at most, in perchlorates, where our DFT code's match a calculation with all the electrons."}, "notes": ["Sites are numbered by element in the order of the structure's list, and are given only where an element's atoms differ by 0.05 e or more.", "A Bader charge is not an oxidation state: in a salt it's usually smaller, and in an alloy it also counts how the atoms share the space.", "Our own script averages the atoms' charges, and gives any maximum of the density on a bond between two like atoms of a non-metal or metalloid to those atoms.", "Electrons between the atoms, as in an electride, count as an atom's unless the density has a maximum there.", "The values leave out spin–orbit coupling."], "caution": "The crystal's structure or ground state is in some doubt; see the notes after the results.", "structure": {"cell": {"a": 4.463, "b": 4.538, "c": 19.081}, "sites": [["La", "2a", 0, 0, 0], ["La", "4j", 0.5, 0, 0.3185], ["Cu", "4i", 0, 0, 0.4371], ["Sn", "4j", 0.5, 0, 0.1379]], "relaxed_in": "r²SCAN", "starting_structure": "a calculated one from the Alexandria database"}, "values": {"mean_charges_e": {"La": 1.39, "Cu": -0.66, "Sn": -1.41}, "charges_of_unlike_sites_e": {"La1": 1.5, "La2": 1.33}, "mean_basin_volumes_Å3": {"La": 26.0, "Cu": 21.3, "Sn": 36.4}}, "ground_state": {"method": "r²SCAN", "program": "our DFT code", "energy_above_hull_meV_per_atom": 58, "magnetic_order": "ferromagnetic", "kind_of_order_is_decided_in_this_method": false}, "notes_on_the_results": {"notes": ["The remaining notes are on the crystal's structure and ground state.", "DFT often gives a metal weak moments that the real one lacks, so this one's may not be real."]}, "run_times": {"this_property": ["Our DFT code, r²SCAN single point with Bader charges (7 atoms, 512 k-points, spin-polarised): 30 s on 16 vCPUs (AMD EPYC)."]}}